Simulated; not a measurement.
{"material": "amorphous Si₅₀H₄₀N₁₀ at 1.798 g/cm³", "nominal_atomic_percent": {"H": 40.0, "N": 10.0, "Si": 50.0}, "how_its_cells_were_made": "Learned potentials (NEPs) cooled 6 melts of about 140 atoms (starting temperature 2600 to 3000 K) at 5.8 to 24 K/ps, at the stated density. Of several coolings of each, the amorphous one of lowest energy was annealed by the learned potential PET-MAD. The amorphous ones were 5 from NEP89 and 1 from the NEP fitted to PBEsol. VASP, in r²SCAN+rVV10 without spin, then relaxed each glass's atoms at 0 K. Springs hindered gas molecules from forming while it was hot. The density is an input. So fast a quench leaves far more dangling bonds than a real film has, and the composition may really crystallise or unmix.", "caution": "Some of these results are doubtful; see the notes after them.", "cells": 6, "density": {"method": "It's an input.", "g_per_cm3": 1.8}, "pressure": {"method": "The static pressure at that density, in r²SCAN+rVV10 by our DFT code.", "known_error": "It was within 1.5 GPa of VASP's in 19 films. It depends on the quench, and isn't a prediction of a deposited film's stress.", "gpa": 0.5}, "thermal_conductivity": {"method": "Calculated by the harmonic theory of Allen and Feldman, in r²SCAN+rVV10 without spin, by our plane-wave PAW DFT code. That relaxed each cell's atoms again at its volume, to 0.003 eV/Å, and found its force constants by perturbation theory, at 500 eV and the k-point (¼, ¼, ¼). They were interpolated to 4×4×4 wavevectors, with the long-ranged forces of the Born charges. Those forces are left out in cells 3, 4, 5 and 6, and the levels there are smeared by 0.05 eV. A mode's diffusivity sums its couplings to the others by the heat flux, and we gave that sum's delta function a Gaussian's standard deviation of 1.1 to 1.2 meV, which is four spacings of the lower half of the modes. The modes have Bose–Einstein statistics, and the structure is frozen at every temperature. Anharmonicity, the long free paths of sound waves, any electrons' heat and a film's interfaces are left out.", "known_error": "It failed its check, and can read far too low. For 17 films of silicon nitride, silicon and carbon at room temperature, it gave a median 0.7 of the measured value, and 0.4 to 1.0 for eight in ten. It told them apart no better than one constant does. Hydrogenated silicon came out at a third of the measured value, and a bulk diamond-like carbon at under a tenth. Three carbon films read 0.8 to 1.5 at room temperature, and 0.4 to 0.9 at 100 K.", "numerical_tests": "In tests on ten networks' cells, more k-points moved the value at 300 K by 1% or less, and the Born charges' forces by up to 3%. Twice the atoms raised silicon's by 11%. VASP's force constants, with our own sum, agreed within about 1% in one cell.", "at_300_k_w_per_m_k": 0.414, "its_standard_error_over_the_cells": 0.01, "by_cell_at_300_k_w_per_m_k": {"1": 0.474, "2": 0.408, "3": 0.379, "4": 0.429, "5": 0.406, "6": 0.389}, "thermal_diffusivity_at_300_k_mm2_per_s": 0.252, "by_temperature_w_per_m_k": {"100 K": 0.258, "150 K": 0.326, "200 K": 0.368, "250 K": 0.395, "300 K": 0.414, "400 K": 0.437, "500 K": 0.449, "600 K": 0.457}, "notes_on_the_results": {"cautions": ["Cell 6: Its response to a field was very uneven, or off by over 10% by the program's estimate, so it was run again without the field."]}}, "minimum_thermal_conductivity": {"method": "Cahill and Pohl's formula, for comparison, with the speeds of sound from Voigt's averages of VASP's r²SCAN+rVV10 elastic constants. For those a learned potential proposed how the ions follow a strain.", "known_error": "For 17 films, the value at 300 K was a median 0.75 of the measured one, and 0.55 to 1.5 for eight in ten. It told them apart no better than one constant does.", "longitudinal_and_transverse_speeds_km_per_s": [5.55, 3.27], "at_300_k_w_per_m_k": 0.99, "at_high_temperature_w_per_m_k": 1.1}, "thermodynamics": {"method": "Our harmonic sums over the same r²SCAN+rVV10 modes of our DFT code, at constant volume.", "known_error": "They weren't checked against measurements. They leave out anharmonicity, expansion, the glass transition and the configurational entropy.", "heat_capacity_j_per_g_k": {"100 K": 0.344, "150 K": 0.528, "200 K": 0.685, "250 K": 0.813, "300 K": 0.915, "400 K": 1.06, "500 K": 1.16, "600 K": 1.23}, "vibrational_entropy_at_300_k_j_per_k_and_mole_of_atoms": 14.3, "zero_point_energy_mev_per_atom": 133.0}, "vibrations": {"method": "Our sums over the same harmonic r²SCAN+rVV10 modes and Allen–Feldman diffusivities of our DFT code, with the cells pooled. A participation ratio is 1 where all atoms share a mode's energy equally.", "known_error": "They weren't checked against measurements. In four cells of various glasses, VASP's wavenumbers agreed within about 5 cm⁻¹ (root mean square). So small a cell describes the lowest band poorly, and overstates a localised mode's participation ratio.", "columns": ["per cent of the modes", "their mean diffusivity in mm²/s", "per cent of the conductivity at 300 K", "their mean participation ratio at Γ", "per cent of the infrared intensity at Γ, by the Born charges of cells 1 and 2"], "by_wavenumber_per_cm": {"0 to 200": [20.7, 0.475, 65.5, 0.3, 1.0], "200 to 400": [18.8, 0.214, 23.3, 0.27, 3.8], "400 to 600": [21.3, 0.089, 8.6, 0.18, 8.5], "600 to 800": [12.6, 0.046, 1.8, 0.07, 29.3], "800 to 1000": [10.6, 0.041, 0.8, 0.08, 27.4], "1000 to 1200": [1.9, 0.015, 0.0, 0.03, 6.7], "1200 to 1400": [0.2, 0.0, 0.0, 0.01, 0.1], "1400 to 1600": [0.7, 0.003, 0.0, 0.02, 2.5], "2000 to 2200": [7.2, 0.005, 0.0, 0.01, 14.8], "2200 to 2400": [4.0, 0.005, 0.0, 0.02, 3.5], "3000 to 3200": [0.1, 0.0, 0.0, 0.01, 0.0], "3200 to 3400": [0.2, 0.0, 0.0, 0.01, 0.3], "3400 to 3600": [1.2, 0.0, 0.0, 0.01, 1.7], "3600 to 3800": [0.6, 0.0, 0.0, 0.01, 0.5]}}, "notes_on_the_results": {"caution": ["Some or all of this glass's cells have partly unmixed, into domains about as wide as a cell. So the values can depend on the cell's size, and needn't be a uniform glass's."]}, "run_times": ["r²SCAN+rVV10 relaxation, perturbation theory with a field and Allen–Feldman sums in our DFT code, 3 runs (140 atoms): 2,001 to 2,446 s each on 16 vCPUs (AMD EPYC).", "r²SCAN+rVV10 relaxation, perturbation theory and Allen–Feldman sums in our DFT code, 4 runs (140 atoms): 1,577 to 2,202 s each on 16 vCPUs (AMD EPYC)."]}